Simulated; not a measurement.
{"formula": "TaSe2", "space_group": "P6_3mc", "property": "magnetic ground state among collinear orders", "method": {"name": "r²SCAN+rVV10", "program": "dft", "known_error": "On metals with no moment on V to Ni or in an f shell in our tests, it told rightly whether a magnet has a net moment or is an antiferromagnet in 4 of 7, gave moments to 7 of 18 that have no magnetic order, and made weak magnets' moments several times too large."}, "notes": ["The moments are spins alone, and a site's is that within a sphere whose radius is about 0.4 of its atom's shortest bond.", "A label such as Ta1 counts that element's sites, in the structure's order.", "The values with spin–orbit coupling rest on a further run, with no atom moved and the spins started along c. All the others leave it out.", "The magnetic orders were compared without spin–orbit coupling, which is strong on Ta, and can change which is lowest."], "caution": "Some of these results are doubtful; see the notes after them.", "structure": {"cell": {"a": 3.455, "c": 25.879}, "sites": [["Ta", "2b", "1/3", "2/3", 0], ["Ta", "2b", "1/3", "2/3", 0.2493], ["Se", "2a", 0, 0, 0.0642], ["Se", "2a", 0, 0, 0.4355], ["Se", "2b", "1/3", "2/3", 0.685], ["Se", "2b", "1/3", "2/3", 0.8136]], "relaxed_in": "r²SCAN+rVV10", "starting_structure": "a calculated one from the Materials Project"}, "values": {"magnetic_order": "ferromagnetic", "kind_of_order_is_decided_in_this_method": false, "net_moment_μB_per_formula_unit": 0.78, "magnetisation_T": 0.14, "site_moments_μB": {"Ta1": 0.39, "Ta2": 0.4}, "spin_polarisation_at_fermi_level_percent": -37, "with_spin_orbit": {"sizes_of_spin_moments_μB": {"Ta": 0.27}, "net_spin_moment_μB_per_formula_unit": 0.54}, "without_it_on_the_same_k_points": {"sizes_of_spin_moments_μB": {"Ta": 0.41}, "net_spin_moment_μB_per_formula_unit": 0.8}, "list_of_orders": [{"order": "parallel spins", "energy_meV_per_magnetic_atom": 0}, {"order": "spins opposed in half of the Ta1–Ta2 pairs at 6.45 Å and half at 6.79 Å", "energy_meV_per_magnetic_atom": 1.2}, {"order": "spins opposed in all of the Ta1–Ta2 pairs at 6.45 Å and none at 6.79 Å", "energy_meV_per_magnetic_atom": 1.3}, {"order": "spins opposed in none of the Ta1–Ta2 pairs at 6.45 Å and all at 6.79 Å", "energy_meV_per_magnetic_atom": 1.5}]}, "ground_state": {"method": "r²SCAN+rVV10", "program": "dft", "energy_above_hull_meV_per_atom": 0}, "notes_on_the_results": {"notes": ["By their coarse meshes of k-points, the list's energies can be several meV off.", "The polarisation is averaged over about 0.1 eV, and is negative since it favours the minority spin.", "The magnetic order is undecided, since the lowest states are too close to rank with confidence. One of them has a net moment of 0.4 μB per formula unit, and the values are for another. DFT often gives a metal weak moments that the real one lacks, so this one's may not be real.", "This is the lowest state found from ten collinear starts. The list's distances and energies, per Ta, are from rougher runs with fewer k-points, on the structure relaxed from parallel spins. With the two compared states relaxed and with the full k-points, the best other state lies 1.3 meV per Ta higher. The list leaves out further states, from +1.9 up.", "It isn't a half-metal: the minority spin has a gap of 0.21 eV, but the Fermi level lies 0.21 eV above it.", "Spin–orbit coupling takes the ground state's density of states at the Fermi level from 0.45 to 0.61 per eV per atom. So large a change may come from a sharp peak, and is then unreliable."]}}